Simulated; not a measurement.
{"formula": "AgSn5As4", "space_group": "I4/mmm", "property": "plasma frequency and Fermi velocity", "method": {"name": "r²SCAN", "program": "The DFT code and BoltzTraP2 26.3.1", "known_error": "In our tests on 28 metals, its plasma frequencies missed the measured ones by 13% in the median and were mostly too high, most of all in the magnets Fe and FeSn, at 1.7 and 2.6 times the measured."}, "notes": ["BoltzTraP2 interpolated the bands from 1380 irreducible k-points. The sums over the Fermi surface are at 300 K, without spin–orbit coupling. The plasma frequency is Drude's, unscreened. All electrons are taken to have one mean free path λ, which isn't calculated. Correlations that make electrons heavier are left out.", "The remaining notes are on the crystal's structure and ground state.", "r²SCAN puts grey tin, the reference for Sn, about 0.1 eV per atom too far below white tin, the metal (against the real difference in Mehl et al., arXiv:2010.07168). So a metal's formation energy can be about 0.1 eV too high for each Sn atom, as our fit to measured intermetallics also finds, with a wide scatter. That changes its energy above the hull only where elemental Sn is a competing phase."], "values": {"plasma_frequency_eV": 7.08, "rms_fermi_velocity_1e5_m_per_s": 11.5, "resistivity_times_mean_free_path_1e-16_ohm_m2": 11.7, "lowest_plasma_frequency_eV": 4.28, "highest_plasma_frequency_eV": 8.13, "resistivity_times_mean_free_path_along_best_axis_1e-16_ohm_m2": 9.15, "resistivity_times_mean_free_path_along_worst_axis_1e-16_ohm_m2": 27.1}, "structure": {"cell": {"a": 4.059, "c": 28.984}, "sites": [["Ag", "2a", 0, 0, 0], ["Sn", "2b", 0, 0, 0.5], ["Sn", "4e", 0, 0, 0.1022], ["Sn", "4e", 0, 0, 0.3009], ["As", "4e", 0, 0, 0.1992], ["As", "4e", 0, 0, 0.399]], "relaxed_in": "r²SCAN", "starting_structure": "a calculated one from the Alexandria database"}, "ground_state": {"method": "r²SCAN", "program": "dft", "energy_above_hull_meV_per_atom": 77, "magnetic_order": "none"}, "notes_on_the_results": {"notes": ["The plasma frequency is 8.13 eV in the ab plane and 4.28 along c, with a root mean square of 7.08. On their own k-mesh, these sums have 0.35 states per eV and atom at the Fermi level.", "The resistivity times λ is 9.15 × 10⁻¹⁶ Ω m² in the ab plane and 27.1 along c, with a harmonic mean of 11.7."]}, "run_times": {"this_property": ["r²SCAN single point with band energies (10 atoms, 200 k-points, bands at 40 k-points): 16 s on 4 vCPUs (Intel Xeon).", "r²SCAN single point with band energies, 8 runs (10 atoms, 200 k-points): from 13 s (bands at 218 k-points) to 52 s (bands at 1,380 k-points) on 16 vCPUs, summing to 3.0 min.", "BoltzTraP2, band interpolation and Boltzmann transport, 5 runs (10 atoms): from 9 s (6 bands, 40 irreducible k-points) to 28 s (7 bands, 1,380 irreducible k-points) on 4 vCPUs (AMD EPYC), summing to 75 s.", "Together these used 54 vCPU-minutes."]}}